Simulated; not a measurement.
{"formula": "TlAgHfS3", "space_group": "P2_1/m", "property": "Bader charges", "method": {"name": "r²SCAN, with Bader's analysis of the density", "program": "our DFT code", "known_error": "In our tests on over 100 crystals, our DFT code's and VASP's mean charges of an element differed by 0.01 e in the median, and by about 0.3 e at most, in perchlorates, where our DFT code's match a calculation with all the electrons."}, "notes": ["Sites are numbered by element in the order of the structure's list, and are given only where an element's atoms differ by 0.05 e or more.", "A Bader charge is not an oxidation state: in a salt it's usually smaller, and in an alloy it also counts how the atoms share the space.", "Our own script averages the atoms' charges, and gives any maximum of the density on a bond between two like atoms of a non-metal or metalloid to those atoms.", "The values leave out spin–orbit coupling.", "The remaining notes are on the crystal's structure and ground state.", "r²SCAN puts Cu's and Ag's filled d levels too high, so such a compound's gap is typically 0.6 to 1.1 eV too narrow, and can close."], "structure": {"cell": {"a": 7.929, "b": 3.785, "c": 9.856, "beta": 109.16}, "sites": [["Tl", "2e", 0.2256, 0.25, 0.1979], ["Ag", "2e", 0.4464, 0.25, 0.8903], ["Hf", "2e", 0.81, 0.25, 0.3469], ["S", "2e", 0.3948, 0.25, 0.628], ["S", "2e", 0.7713, 0.25, 0.0838], ["S", "2e", 0.9534, 0.25, 0.626]], "relaxed_in": "r²SCAN", "starting_structure": "a calculated one from the Open Quantum Materials Database"}, "values": {"mean_charges_e": {"Tl": 0.67, "Ag": 0.3, "Hf": 2.23, "S": -1.07}, "charges_of_unlike_sites_e": {"S1": -1.05, "S2": -0.96, "S3": -1.18}, "mean_basin_volumes_Å3": {"Tl": 29.8, "Ag": 17.8, "Hf": 12.4, "S": 26.6}}, "ground_state": {"method": "r²SCAN", "program": "our DFT code", "energy_above_hull_meV_per_atom": 9, "magnetic_order": "none"}, "run_times": {"this_property": ["Our DFT code, r²SCAN single point with Bader charges (12 atoms, 140 k-points): 39 s on 4 vCPUs (Intel Xeon)."]}}